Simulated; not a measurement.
{"series": "A film of a tetragonal (P4mm) perovskite-type crystal (001), 16 cation planes thick, ending in BO₂ below and AO above, at the polar bulk's lattice, between Rh-ended RhAl(001) electrodes", "what_changes": "the film", "about": "These values are gathered from the members' own records, and the series may have further members that aren't given here. A pair of members is compared in the methods that have both. The methods disagree on it if two put it in opposite orders, each by more than any stated margin, and it's otherwise too close to tell if one is within that margin. Signs are counted likewise. A percentage is null where the mean size is within the margin. Agreement between methods doesn't show that they're right.", "quantities": [{"quantity": "the electron barrier at the top electrode, with the polarisation pointing towards it, with HSE06's band edges, in eV", "methods_and_checks": ["Each is a shorted, periodic stack at 0 K, relaxed in r²SCAN+rVV10 in VASP from one domain, with interfaces that the learned potential PET-MAD proposed. The other methods are single points on that structure. The electrodes are strained onto the film, by amounts and in cells that can differ between members. An alloy is one ordered arrangement. A stack with an electrode of pure Fe, Co or Ni has collinear spin, and any other has no spin, even if it's magnetic. A barrier is the distance from the Fermi level to the film's band edge, extrapolated to its outermost cations along the straight line of the electrostatic potential at its middle's atoms, whose slope is the field. In a polar (001) fluorite that line is fitted with a tail from each face, which falls to 31% a plane, so its field is the one that the middle would have without the faces' distortions. The values with HSE06's edges are r²SCAN+rVV10's, moved by HSE06's shift of the edge in the film's bulk, so for one bulk their changes are r²SCAN+rVV10's own. These ideal interfaces miss our marks against measured ones, which are rough, oxidised and full of defects. Our 52 barriers with HSE06's edges are a mean of 0.6 eV (28%) off, counting three that we couldn't calculate as wholly wrong, and their changes between electrodes 0.47 eV (94%), with 71% of signs right. In GaN the Fermi level always came out too near the valence band, by up to 1.2 eV. In our own tests, HSE06 in the whole stack differed from its edges alone by a mean of 0.15 eV, and by up to 0.7 (25%). An electrode twice as thick moved two stacks' barriers by up to 0.07 eV (3%), and Quantum ESPRESSO matched VASP's PBEsol barriers to a mean of 0.01 eV (under 1%). Faces of nearly the same energy can have very different barriers, and the search can miss a lower one. Between HfO₂, Hf₀.₅Zr₀.₅O₂ and ZrO₂ on one electrode, beyond the usual shift between those films, 30% of the barriers differed by over 0.25 eV (14% of their mean), and the worst by 2.5 eV, which can reverse the change on switching. So such a difference may come from the face that was found, and not from the film or electrode."]}, {"quantity": "the electron barrier at the top electrode, with the polarisation pointing towards it, in eV", "methods_and_checks": ["Each is a shorted, periodic stack at 0 K, relaxed in r²SCAN+rVV10 in VASP from one domain, with interfaces that the learned potential PET-MAD proposed. The other methods are single points on that structure. The electrodes are strained onto the film, by amounts and in cells that can differ between members. An alloy is one ordered arrangement. A stack with an electrode of pure Fe, Co or Ni has collinear spin, and any other has no spin, even if it's magnetic. A barrier is the distance from the Fermi level to the film's band edge, extrapolated to its outermost cations along the straight line of the electrostatic potential at its middle's atoms, whose slope is the field. In a polar (001) fluorite that line is fitted with a tail from each face, which falls to 31% a plane, so its field is the one that the middle would have without the faces' distortions. These ideal interfaces miss our marks against measured ones, which are rough, oxidised and full of defects. Our 52 barriers with HSE06's edges are a mean of 0.6 eV (28%) off, counting three that we couldn't calculate as wholly wrong, and their changes between electrodes 0.47 eV (94%), with 71% of signs right. In GaN the Fermi level always came out too near the valence band, by up to 1.2 eV. In our own tests, HSE06 in the whole stack differed from its edges alone by a mean of 0.15 eV, and by up to 0.7 (25%). An electrode twice as thick moved two stacks' barriers by up to 0.07 eV (3%), and Quantum ESPRESSO matched VASP's PBEsol barriers to a mean of 0.01 eV (under 1%). Faces of nearly the same energy can have very different barriers, and the search can miss a lower one. Between HfO₂, Hf₀.₅Zr₀.₅O₂ and ZrO₂ on one electrode, beyond the usual shift between those films, 30% of the barriers differed by over 0.25 eV (14% of their mean), and the worst by 2.5 eV, which can reverse the change on switching. So such a difference may come from the face that was found, and not from the film or electrode."]}, {"quantity": "the upward polarisation in the film's middle, as a share of the bulk's at the same strain, after relaxing from the upward state", "methods_and_checks": ["Each is a shorted, periodic stack at 0 K, relaxed in r²SCAN+rVV10 in VASP from one domain, with interfaces that the learned potential PET-MAD proposed. The other methods are single points on that structure. The electrodes are strained onto the film, by amounts and in cells that can differ between members. An alloy is one ordered arrangement. A stack with an electrode of pure Fe, Co or Ni has collinear spin, and any other has no spin, even if it's magnetic. The barriers' changes on switching also miss our mark. Eight are a mean of 0.7 eV (130%) from measured ones, which is worse than guessing no change. SrRuO₃'s screening length on BaTiO₃ is 2.1 and 3.4 times two measured ones. An electrode twice as thick moved two stacks' changes by 0.05 eV (14 and 10%). Faces of nearly the same energy can have very different barriers, and the search can miss a lower one. Between HfO₂, Hf₀.₅Zr₀.₅O₂ and ZrO₂ on one electrode, beyond the usual shift between those films, 30% of the barriers differed by over 0.25 eV (14% of their mean), and the worst by 2.5 eV, which can reverse the change on switching. So such a difference may come from the face that was found, and not from the film or electrode."], "members": [{"member": "BaTiO₃", "note": "Its cell has 16 Å², with an electrode strained by up to 6%. Polarised downwards: Its polarisation reversed. It has doubts on a band edge that may pin a lower method.", "r²SCAN+rVV10": 1.03}, {"member": "KNbO₃", "note": "Its cell has 16 Å², with an electrode strained by up to 6%. Polarised downwards: Its polarisation reversed. It has doubts on the k-mesh. ", "r²SCAN+rVV10": 0.95}, {"member": "PbTiO₃", "note": "Its cell has 15 Å², with an electrode strained by up to 8%. It has doubts on the k-mesh. ", "r²SCAN+rVV10": 0.96}, {"member": "PbZr₀.₅Ti₀.₅O₃", "note": "Its cell has 32 Å², with an electrode strained by up to 5%. It has no rotation axis, so its faces can slide as they relax. It has doubts on the k-mesh and carriers that may spill into the film in r²SCAN+rVV10.", "r²SCAN+rVV10": 0.97}]}, {"quantity": "the downward polarisation in the film's middle, as a share of the bulk's at the same strain, after relaxing from the downward state", "methods_and_checks": ["Each is a shorted, periodic stack at 0 K, relaxed in r²SCAN+rVV10 in VASP from one domain, with interfaces that the learned potential PET-MAD proposed. The other methods are single points on that structure. The electrodes are strained onto the film, by amounts and in cells that can differ between members. An alloy is one ordered arrangement. A stack with an electrode of pure Fe, Co or Ni has collinear spin, and any other has no spin, even if it's magnetic. The barriers' changes on switching also miss our mark. Eight are a mean of 0.7 eV (130%) from measured ones, which is worse than guessing no change. SrRuO₃'s screening length on BaTiO₃ is 2.1 and 3.4 times two measured ones. An electrode twice as thick moved two stacks' changes by 0.05 eV (14 and 10%). Faces of nearly the same energy can have very different barriers, and the search can miss a lower one. Between HfO₂, Hf₀.₅Zr₀.₅O₂ and ZrO₂ on one electrode, beyond the usual shift between those films, 30% of the barriers differed by over 0.25 eV (14% of their mean), and the worst by 2.5 eV, which can reverse the change on switching. So such a difference may come from the face that was found, and not from the film or electrode."], "members": [{"member": "BaTiO₃", "note": "Its cell has 16 Å², with an electrode strained by up to 6%. Polarised downwards: Its polarisation reversed. It has doubts on a band edge that may pin a lower method.", "r²SCAN+rVV10": -1.03}, {"member": "KNbO₃", "note": "Its cell has 16 Å², with an electrode strained by up to 6%. Polarised downwards: Its polarisation reversed. It has doubts on the k-mesh. ", "r²SCAN+rVV10": -0.94}, {"member": "PbTiO₃", "note": "Its cell has 15 Å², with an electrode strained by up to 8%. It has doubts on the k-mesh. ", "r²SCAN+rVV10": 0.77}, {"member": "PbZr₀.₅Ti₀.₅O₃", "note": "Its cell has 32 Å², with an electrode strained by up to 5%. It has no rotation axis, so its faces can slide as they relax. It has doubts on the k-mesh and carriers that may spill into the film in r²SCAN+rVV10.", "r²SCAN+rVV10": 0.85}]}, {"quantity": "the electron barrier at the top electrode, with the polarisation pointing away from it, with HSE06's band edges, in eV", "methods_and_checks": ["Each is a shorted, periodic stack at 0 K, relaxed in r²SCAN+rVV10 in VASP from one domain, with interfaces that the learned potential PET-MAD proposed. The other methods are single points on that structure. The electrodes are strained onto the film, by amounts and in cells that can differ between members. An alloy is one ordered arrangement. A stack with an electrode of pure Fe, Co or Ni has collinear spin, and any other has no spin, even if it's magnetic. A barrier is the distance from the Fermi level to the film's band edge, extrapolated to its outermost cations along the straight line of the electrostatic potential at its middle's atoms, whose slope is the field. In a polar (001) fluorite that line is fitted with a tail from each face, which falls to 31% a plane, so its field is the one that the middle would have without the faces' distortions. The values with HSE06's edges are r²SCAN+rVV10's, moved by HSE06's shift of the edge in the film's bulk, so for one bulk their changes are r²SCAN+rVV10's own. These ideal interfaces miss our marks against measured ones, which are rough, oxidised and full of defects. Our 52 barriers with HSE06's edges are a mean of 0.6 eV (28%) off, counting three that we couldn't calculate as wholly wrong, and their changes between electrodes 0.47 eV (94%), with 71% of signs right. In GaN the Fermi level always came out too near the valence band, by up to 1.2 eV. In our own tests, HSE06 in the whole stack differed from its edges alone by a mean of 0.15 eV, and by up to 0.7 (25%). An electrode twice as thick moved two stacks' barriers by up to 0.07 eV (3%), and Quantum ESPRESSO matched VASP's PBEsol barriers to a mean of 0.01 eV (under 1%). Faces of nearly the same energy can have very different barriers, and the search can miss a lower one. Between HfO₂, Hf₀.₅Zr₀.₅O₂ and ZrO₂ on one electrode, beyond the usual shift between those films, 30% of the barriers differed by over 0.25 eV (14% of their mean), and the worst by 2.5 eV, which can reverse the change on switching. So such a difference may come from the face that was found, and not from the film or electrode."], "members": [{"member": "PbTiO₃", "note": "Its cell has 15 Å², with an electrode strained by up to 8%. It has doubts on the k-mesh. ", "HSE06's edges on r²SCAN+rVV10's line-up": 1.31}, {"member": "PbZr₀.₅Ti₀.₅O₃", "note": "Its cell has 32 Å², with an electrode strained by up to 5%. It has no rotation axis, so its faces can slide as they relax. It has doubts on the k-mesh and carriers that may spill into the film in r²SCAN+rVV10.", "HSE06's edges on r²SCAN+rVV10's line-up": 1.87}]}, {"quantity": "the electron barrier at the top electrode, with the polarisation pointing away from it, in eV", "methods_and_checks": ["Each is a shorted, periodic stack at 0 K, relaxed in r²SCAN+rVV10 in VASP from one domain, with interfaces that the learned potential PET-MAD proposed. The other methods are single points on that structure. The electrodes are strained onto the film, by amounts and in cells that can differ between members. An alloy is one ordered arrangement. A stack with an electrode of pure Fe, Co or Ni has collinear spin, and any other has no spin, even if it's magnetic. A barrier is the distance from the Fermi level to the film's band edge, extrapolated to its outermost cations along the straight line of the electrostatic potential at its middle's atoms, whose slope is the field. In a polar (001) fluorite that line is fitted with a tail from each face, which falls to 31% a plane, so its field is the one that the middle would have without the faces' distortions. These ideal interfaces miss our marks against measured ones, which are rough, oxidised and full of defects. Our 52 barriers with HSE06's edges are a mean of 0.6 eV (28%) off, counting three that we couldn't calculate as wholly wrong, and their changes between electrodes 0.47 eV (94%), with 71% of signs right. In GaN the Fermi level always came out too near the valence band, by up to 1.2 eV. In our own tests, HSE06 in the whole stack differed from its edges alone by a mean of 0.15 eV, and by up to 0.7 (25%). An electrode twice as thick moved two stacks' barriers by up to 0.07 eV (3%), and Quantum ESPRESSO matched VASP's PBEsol barriers to a mean of 0.01 eV (under 1%). Faces of nearly the same energy can have very different barriers, and the search can miss a lower one. Between HfO₂, Hf₀.₅Zr₀.₅O₂ and ZrO₂ on one electrode, beyond the usual shift between those films, 30% of the barriers differed by over 0.25 eV (14% of their mean), and the worst by 2.5 eV, which can reverse the change on switching. So such a difference may come from the face that was found, and not from the film or electrode."], "members": [{"member": "PbTiO₃", "note": "Its cell has 15 Å², with an electrode strained by up to 8%. It has doubts on the k-mesh. ", "r²SCAN+rVV10": 0.79, "PBEsol": 0.69, "LDA": 0.65, "RPBE": 0.71, "TASK": 0.97}, {"member": "PbZr₀.₅Ti₀.₅O₃", "note": "Its cell has 32 Å², with an electrode strained by up to 5%. It has no rotation axis, so its faces can slide as they relax. It has doubts on the k-mesh and carriers that may spill into the film in r²SCAN+rVV10.", "r²SCAN+rVV10": 1.57, "PBEsol": 1.38, "LDA": 1.34, "RPBE": 1.43, "TASK": 1.85}], "agreement": {"margin": 0.05, "all methods": {"on_each_member's_sign": {"agree": 2, "disagree": 0}, "on_each_pair's_order": {"agree": 1, "disagree": 0}}, "PBEsol against r²SCAN+rVV10": {"on_each_member's_sign": {"agree": 2, "disagree": 0}, "on_each_pair's_order": {"agree": 1, "disagree": 0}, "mean_difference": -0.145, "mean_absolute_difference_as_percent_of_the_mean_size": 12.3, "mean_absolute_difference_in_changes_between_members_as_percent_of_their_mean_size": 11.5}, "LDA against r²SCAN+rVV10": {"on_each_member's_sign": {"agree": 2, "disagree": 0}, "on_each_pair's_order": {"agree": 1, "disagree": 0}, "mean_difference": -0.185, "mean_absolute_difference_as_percent_of_the_mean_size": 15.7, "mean_absolute_difference_in_changes_between_members_as_percent_of_their_mean_size": 11.5}, "RPBE against r²SCAN+rVV10": {"on_each_member's_sign": {"agree": 2, "disagree": 0}, "on_each_pair's_order": {"agree": 1, "disagree": 0}, "mean_difference": -0.11, "mean_absolute_difference_as_percent_of_the_mean_size": 9.3, "mean_absolute_difference_in_changes_between_members_as_percent_of_their_mean_size": 7.7}, "TASK against r²SCAN+rVV10": {"on_each_member's_sign": {"agree": 2, "disagree": 0}, "on_each_pair's_order": {"agree": 1, "disagree": 0}, "mean_difference": 0.23, "mean_absolute_difference_as_percent_of_the_mean_size": 19.5, "mean_absolute_difference_in_changes_between_members_as_percent_of_their_mean_size": 12.8}}}, {"quantity": "the top electrode's electron barrier with the polarisation pointing away from it, less that with it pointing towards it, in eV", "methods_and_checks": ["Each is a shorted, periodic stack at 0 K, relaxed in r²SCAN+rVV10 in VASP from one domain, with interfaces that the learned potential PET-MAD proposed. The other methods are single points on that structure. The electrodes are strained onto the film, by amounts and in cells that can differ between members. An alloy is one ordered arrangement. A stack with an electrode of pure Fe, Co or Ni has collinear spin, and any other has no spin, even if it's magnetic. A barrier is the distance from the Fermi level to the film's band edge, extrapolated to its outermost cations along the straight line of the electrostatic potential at its middle's atoms, whose slope is the field. In a polar (001) fluorite that line is fitted with a tail from each face, which falls to 31% a plane, so its field is the one that the middle would have without the faces' distortions. A cubic electrode on a perovskite starts from one registry in both polarities, and otherwise each polarity has its own lowest interfaces. A change in their bonding can outweigh the imperfect screening, and reverse the sign. The barriers' changes on switching also miss our mark. Eight are a mean of 0.7 eV (130%) from measured ones, which is worse than guessing no change. SrRuO₃'s screening length on BaTiO₃ is 2.1 and 3.4 times two measured ones. An electrode twice as thick moved two stacks' changes by 0.05 eV (14 and 10%). Faces of nearly the same energy can have very different barriers, and the search can miss a lower one. Between HfO₂, Hf₀.₅Zr₀.₅O₂ and ZrO₂ on one electrode, beyond the usual shift between those films, 30% of the barriers differed by over 0.25 eV (14% of their mean), and the worst by 2.5 eV, which can reverse the change on switching. So such a difference may come from the face that was found, and not from the film or electrode."], "members": [{"member": "PbTiO₃", "note": "Its cell has 15 Å², with an electrode strained by up to 8%. It has doubts on the k-mesh. "}, {"member": "PbZr₀.₅Ti₀.₅O₃", "note": "Its cell has 32 Å², with an electrode strained by up to 5%. It has no rotation axis, so its faces can slide as they relax. It has doubts on the k-mesh and carriers that may spill into the film in r²SCAN+rVV10.", "r²SCAN+rVV10": 0.51, "PBEsol": 0.53, "RPBE": 0.56, "TASK": 0.6}]}, {"quantity": "the top electrode's effective screening length, in Å", "methods_and_checks": ["Each is a shorted, periodic stack at 0 K, relaxed in r²SCAN+rVV10 in VASP from one domain, with interfaces that the learned potential PET-MAD proposed. The other methods are single points on that structure. The electrodes are strained onto the film, by amounts and in cells that can differ between members. An alloy is one ordered arrangement. A stack with an electrode of pure Fe, Co or Ni has collinear spin, and any other has no spin, even if it's magnetic. A barrier is the distance from the Fermi level to the film's band edge, extrapolated to its outermost cations along the straight line of the electrostatic potential at its middle's atoms, whose slope is the field. In a polar (001) fluorite that line is fitted with a tail from each face, which falls to 31% a plane, so its field is the one that the middle would have without the faces' distortions. The effective screening length is ε₀ times the barrier's change on switching, over the displacement field's. A cubic electrode on a perovskite starts from one registry in both polarities, and otherwise each polarity has its own lowest interfaces. A change in their bonding can outweigh the imperfect screening, and reverse the sign. The barriers' changes on switching also miss our mark. Eight are a mean of 0.7 eV (130%) from measured ones, which is worse than guessing no change. SrRuO₃'s screening length on BaTiO₃ is 2.1 and 3.4 times two measured ones. An electrode twice as thick moved two stacks' changes by 0.05 eV (14 and 10%). Faces of nearly the same energy can have very different barriers, and the search can miss a lower one. Between HfO₂, Hf₀.₅Zr₀.₅O₂ and ZrO₂ on one electrode, beyond the usual shift between those films, 30% of the barriers differed by over 0.25 eV (14% of their mean), and the worst by 2.5 eV, which can reverse the change on switching. So such a difference may come from the face that was found, and not from the film or electrode."], "members": [{"member": "PbTiO₃", "note": "Its cell has 15 Å², with an electrode strained by up to 8%. It has doubts on the k-mesh. "}, {"member": "PbZr₀.₅Ti₀.₅O₃", "note": "Its cell has 32 Å², with an electrode strained by up to 5%. It has no rotation axis, so its faces can slide as they relax. It has doubts on the k-mesh and carriers that may spill into the film in r²SCAN+rVV10.", "r²SCAN+rVV10": 0.03}]}, {"quantity": "the built-in voltage, as the top's electron barrier less the bottom's at no displacement field, in V", "methods_and_checks": ["Each is a shorted, periodic stack at 0 K, relaxed in r²SCAN+rVV10 in VASP from one domain, with interfaces that the learned potential PET-MAD proposed. The other methods are single points on that structure. The electrodes are strained onto the film, by amounts and in cells that can differ between members. An alloy is one ordered arrangement. A stack with an electrode of pure Fe, Co or Ni has collinear spin, and any other has no spin, even if it's magnetic. A barrier is the distance from the Fermi level to the film's band edge, extrapolated to its outermost cations along the straight line of the electrostatic potential at its middle's atoms, whose slope is the field. In a polar (001) fluorite that line is fitted with a tail from each face, which falls to 31% a plane, so its field is the one that the middle would have without the faces' distortions. The four built-in voltages that we checked against measurements were a mean of 1.3 V (about 190%) off, and two had the wrong sign. Faces of nearly the same energy can have very different barriers, and the search can miss a lower one. Between HfO₂, Hf₀.₅Zr₀.₅O₂ and ZrO₂ on one electrode, beyond the usual shift between those films, 30% of the barriers differed by over 0.25 eV (14% of their mean), and the worst by 2.5 eV, which can reverse the change on switching. So such a difference may come from the face that was found, and not from the film or electrode."]}, {"quantity": "the energy polarised upwards less downwards, in J/m²", "methods_and_checks": ["Each is a shorted, periodic stack at 0 K, relaxed in r²SCAN+rVV10 in VASP from one domain, with interfaces that the learned potential PET-MAD proposed. The other methods are single points on that structure. The electrodes are strained onto the film, by amounts and in cells that can differ between members. An alloy is one ordered arrangement. A stack with an electrode of pure Fe, Co or Ni has collinear spin, and any other has no spin, even if it's magnetic. These energies have no measured values to be checked against. Faces of nearly the same energy can have very different barriers, and the search can miss a lower one. Between HfO₂, Hf₀.₅Zr₀.₅O₂ and ZrO₂ on one electrode, beyond the usual shift between those films, 30% of the barriers differed by over 0.25 eV (14% of their mean), and the worst by 2.5 eV, which can reverse the change on switching. So such a difference may come from the face that was found, and not from the film or electrode."]}]}